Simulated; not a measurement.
{"formula": "ZnInPS", "space_group": "R3m", "property": "point defect", "of": {"defect": "Li on Zn's site"}, "method": {"name": "r²SCAN supercell at one k-point, searched from several starting structures in PBEsol, corrected for its size, and set against HSE06's band edges", "program": "VASP 6.6.1, with our DFT code for the band edges and the permittivity, and pydefect 0.10.1 for the correction", "known_error": "Twenty-four acceptors' levels were 0.26 eV from measured ones on average, and mostly too deep; formation energies were 0.5 eV off for Schottky and Frenkel pairs, nearly all in halides, and a like calculation of neutral oxygen vacancies was 0.8 eV off."}, "notes": ["Charges from +1 to −1 were calculated, in a supercell of 48 atoms whose images lie 10.6 Å apart. There, at one mean-value k-point, away from Γ, VASP relaxed ten defect structures with PBEsol, and then, with r²SCAN, the best at each charge that the defect held. A relaxation stops, often at its first step in the second functional, once it is predicted to gain under 4 meV more in the first or 8 meV in the second, and that gain is counted. One that runs out of steps may have up to 50 meV left. The size correction (after Kumagai and Oba) uses a static permittivity of 10.3 to 11.5 by axis.", "Only the nearest neighbours are listed, so longer bonds may be left out.", "The remaining notes are on the crystal's structure and ground state.", "The gap in r²SCAN is typically 20 to 30% too narrow, by our tests."], "caution": "Some of these results are doubtful; see the notes after them.", "values": {"host_band_gap_eV": 1.69, "stable_charges": [0, -1], "transition_levels": [{"charges": "0/-1", "above_valence_band_eV": 0.05, "below_conduction_band_eV": 1.64, "kind": "shallow acceptor"}], "formation_energy_with_fermi_level_at_valence_band_top_eV": {"0": 0.9, "-1": 0.96}, "formation_energy_with_fermi_level_in_mid_gap_eV": 0.11, "growth_for_these_energies": {"favours_the_defect": "most", "chemical_potentials_from_elements_at_0_K_eV": {"Li": -1.75, "Zn": -0.93}, "in_equilibrium_with": ["the phases into which the crystal would decompose, in its place", "solid InP from the Materials Project", "solid ZnS from the Materials Project", "solid Li₂S from the Materials Project", "solid ZnP₂ from the Materials Project", "solid LiInS₂ from the Materials Project"]}}, "structure": {"cell": {"a": 4.033, "c": 19.538}, "sites": [["Zn", "3a", 0, 0, 0], ["In", "3a", 0, 0, 0.4977], ["P", "3a", 0, 0, 0.1196], ["S", "3a", 0, 0, 0.6279]], "relaxed_in": "r²SCAN", "starting_structure": "a calculated one from the Alexandria database"}, "ground_state": {"method": "r²SCAN", "program": "our DFT code", "energy_above_hull_meV_per_atom": 67, "magnetic_order": "none"}, "notes_on_the_results": {"notes": ["Aligned by the mean electrostatic potential, HSE06's valence-band top lies 0.27 eV below r²SCAN's, and its conduction-band bottom 0.19 eV above r²SCAN's, whose gap is 1.23 eV with the supercell's settings. Unless it is said below, a deep level stays put while those edges move, so its depth changes by that edge's shift.", "The level (0/−1) is shallow: no deeper state of its hole was found by a search that began in PBEsol, and a hydrogen-like model with a calculated band mass of 0.48 free-electron masses binds it by roughly 0.054 eV.", "At a charge of −1, it has 1 P at 2.46 Å and 3 S at 2.52 Å, where Zn had 1 P at 2.34 Å and 3 S at 2.45 Å.", "These energies put the crystal 67 meV per atom above its competing phases of other formulas, so it is taken as level with them, which narrows the chemical potentials' range or fixes them.", "With the Fermi level at the valence-band top, the formation energy is 2.28 eV at a charge of +1. By these runs that charge is never stable, and in a larger cell the defect may not keep it.", "With the Fermi level less than 0.74 eV below the conduction-band bottom its energy is below zero, so it would form until it had pushed the Fermi level back. No growth is in equilibrium with so unstable a crystal. Its own atoms' chemical potentials are on average 0.07 eV higher than those that are used, and one element's may be many times that, which would shift the formation energies, but not the levels."]}, "run_times": {"this_property": ["Our DFT code, r²SCAN single point (4 atoms, 108 k-points): 3 s on 4 vCPUs (AMD EPYC).", "Our DFT code, HSE06 single point (4 atoms, 196 k-points): 11 s on 16 vCPUs (AMD EPYC).", "Our DFT code, r²SCAN single point with band energies (4 atoms, 196 k-points, bands at 4 k-points): 3 s on 4 vCPUs (AMD EPYC).", "Our DFT code, r²SCAN DFPT Γ-point phonons, permittivity and Born charges with their ground state (4 atoms, 256 k-points, 864-point k-mesh for the density and further k-points of its own for the field's response): 21 s on 16 vCPUs (AMD EPYC).", "pydefect, finite-size charge corrections, 9 runs: 2 to 3 s each on 4 vCPUs (AMD EPYC), summing to 26 s.", "Its runs, timed or not, include those on the perfect crystal, and any on an element, but not those behind its hull of competing phases."]}}